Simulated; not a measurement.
{"formula": "Mg4NiO4(OH)2", "space_group": "P-3m1", "property": "one free layer's structure and bands, and the energy to peel it off the crystal", "method": {"name": "r²SCAN+U+rVV10 (U = 2.4 eV on Ni), with HSE06 for the gap that is marked so", "program": "dft", "known_error": "Layers with moments or a Hubbard U are all but untested against measurement, and in our tests of r²SCAN+rVV10 on others its exfoliation energies lay within the wide scatter of measurements for three crystals and 35% under the one measurement for a fourth, the gaps of 11 monolayers were on average a fifth narrower than tunnelling spectra give on a substrate (which itself narrows them), and the ionisation energies of three dichalcogenides were within 0.15 eV of the usual values on a substrate, so that with the narrow gaps their affinities came out 0.4 to 0.6 eV too large, while wide-gap BN's ionisation energy was 1.5 eV too small. Those tests were all without HSE06."}, "notes": ["The layers touch through hydrogen atoms and may be held by hydrogen bonds, which hold none of the crystals in our tests.", "The layer's gap and levels depend on the Hubbard U, and on the program: in our tests on three such layers, two programs' gaps differed by 0.03 to 0.5 eV.", "The layer's values leave out spin–orbit coupling.", "The free layer keeps the order of spins that it has within the crystal, and no other was tried.", "The shortest contact between the crystal's layers is H–H.", "The layer was relaxed with about 14 Å of vacuum between its images, keeping its symmetry, and wasn't tested for distortions or unstable vibrations. Its cell is converged to about 0.3% by its stress, with any steps made between relaxations in fixed cells.", "The space group and the ground state are the bulk crystal's, as are the sizes of the errors in the later notes, though their warnings about the method hold for the layer too.", "The remaining notes are on the crystal's structure and ground state.", "In our tests on oxides of divalent Mn or Ni, the gap in r²SCAN with a U was mostly too narrow, by up to 1.8 eV.", "r²SCAN+U+rVV10 can choose the wrong magnetic order, or give one to a crystal that really has none."], "caution": "Some of these results are doubtful; see the notes after them.", "structure": {"free_layer": {"layer_group_in_its_standard_setting": "p-3m1", "cell": {"a": 3.003, "b": 3.003, "gamma": 120.0}, "columns": ["element", "x", "y", "height_Å", "moment_within_its_sphere_μB"], "atoms": [["Mg", 0.6667, 0.3333, -4.8, 0.0], ["Mg", 0.3333, 0.6667, -2.376, 0.0], ["Mg", 0.6667, 0.3333, 2.376, 0.0], ["Mg", 0.3333, 0.6667, 4.8, 0.0], ["Ni", 0.0, 0.0, 0.0, 1.7], ["O", 0.3333, 0.6667, -5.852, 0.0], ["O", 0.0, 0.0, -3.585, 0.0], ["O", 0.6667, 0.3333, -1.2, 0.13], ["O", 0.3333, 0.6667, 1.2, 0.13], ["O", 0.0, 0.0, 3.585, 0.0], ["O", 0.6667, 0.3333, 5.852, 0.0], ["H", 0.3333, 0.6667, -6.806, 0.0], ["H", 0.6667, 0.3333, 6.806, 0.0]], "relaxed_in": "r²SCAN+U+rVV10 (U = 2.4 eV on Ni)"}, "bulk_crystal": {"cell": {"a": 3.003, "c": 14.472}, "sites": [["Mg", "2d", "1/3", "2/3", 0.1642], ["Mg", "2d", "1/3", "2/3", 0.6684], ["Ni", "1a", 0, 0, 0], ["O", "2c", 0, 0, 0.2478], ["O", "2d", "1/3", "2/3", 0.405], ["O", "2d", "1/3", "2/3", 0.9171], ["H", "2d", "1/3", "2/3", 0.4712]], "relaxed_in": "r²SCAN+U+rVV10 (U = 2.4 eV on Ni)", "starting_structure": "a calculated one, made by putting other elements into a structure from the Materials Project or the Crystallography Open Database and relaxing it with the learned potential PET-OMat"}}, "values": {"exfoliation_energy_meV_per_Å2": 32.4, "exfoliation_energy_meV_per_atom": 19, "exfoliation_energy_from_a_better_stacking_meV_per_Å2": 40.4, "layer_band_gap_eV": 2.53, "layer_gap_is_direct": true, "layer_valence_top_at": "Γ", "layer_conduction_bottom_at": "Γ", "layer_band_gap_hse06_eV": 3.07, "layer_ionisation_energy_eV": 3.11, "layer_electron_affinity_eV": 0.58, "layer_magnetic_order": "ferromagnetic", "layer_net_moment_μB_per_formula_unit": 2.0, "layer_thickness_between_outermost_nuclei_Å": 13.61, "layer_strain_when_freed_percent": 0.0, "layer_spacing_in_the_crystal_Å": 14.47, "shortest_contact_between_layers_Å": 1.92}, "ground_state": {"method": "r²SCAN+U+rVV10", "program": "dft", "energy_above_hull_meV_per_atom": 24, "magnetic_order": "ferromagnetic", "kind_of_order_is_decided_in_this_method": false}, "notes_on_the_results": {"notes": ["By an estimate from runs of rigid layers, whose atoms were then relaxed, the crystal would gain 8.0 meV/Å² by sliding its layers to another stacking.", "Where the edges lie is less sure than the gap, since other valleys may come close.", "In HSE06, by the DFT code, at the same positions and without spin–orbit coupling, the layer's gap is 3.07 eV. The crystal's gap in HSE06 is 5.13 eV.", "The lowest empty level lies so near the vacuum's that it may be a diffuse state, which spreads out from the layer's faces. Its depth, and so the gap and the affinity, can depend much on the functional.", "The remaining notes are on the crystal's structure and ground state.", "The magnetic order is undecided, since the lowest states are too close to rank with confidence."]}, "run_times": {"this_property": ["r²SCAN+U+rVV10 single point, 7 runs (13 atoms, spin-polarised): from 7 s to 18 s (both of those: 128 k-points) on 4 vCPUs, summing to 83 s.", "r²SCAN+U+rVV10 relaxation in a fixed cell, 2 runs (13 atoms, 64 k-points, spin-polarised, cell with vacuum): 9 s (4 steps) and 16 s (3 steps) on 4 vCPUs.", "r²SCAN+U+rVV10 relaxation in a fixed cell (13 atoms, 128 k-points, spin-polarised, 5 steps): 12 s on 16 vCPUs (AMD EPYC).", "r²SCAN+U+rVV10 single point with band energies (13 atoms, 64 k-points, bands at 53 k-points, spin-polarised, cell with vacuum): 15 s on 16 vCPUs (Intel Xeon).", "r²SCAN+U+rVV10 single point with band energies (13 atoms, 64 k-points, bands at 4 k-points, spin-polarised, cell with vacuum): 15 s on 4 vCPUs (Intel Xeon).", "HSE06 single point with band energies, 2 runs (13 atoms, spin-polarised): 16 s (72 k-points, bands at 3 k-points) and 48 s (49 k-points, bands at 1 k-point, cell with vacuum) on 16 vCPUs.", "Together these used 32 vCPU-minutes."]}}